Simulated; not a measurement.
{"formula": "MgAl2Si6O16", "space_group": "P1", "property": "band gap", "method": {"name": "HSE06, without phonons or spin–orbit coupling, but for the values that name the coupling", "program": "dft"}, "notes": ["Coordinates of k are in the reciprocal axes of the conventional cell."], "structure": {"cell": {"a": 4.938, "b": 8.105, "c": 8.615, "alpha": 88.46, "beta": 90.37, "gamma": 84.15}, "sites": [["Mg", "1a", -0.0022, 0.0064, -0.0038], ["Al", "1a", 0.5659, 0.7552, 0.1169], ["Al", "1a", 0.7943, 0.9674, 0.6082], ["Si", "1a", 0.0774, 0.8713, 0.2996], ["Si", "1a", 0.1069, 0.2568, 0.2127], ["Si", "1a", 0.3033, 0.8359, 0.7837], ["Si", "1a", 0.4115, 0.4625, 0.7011], ["Si", "1a", 0.6091, 0.3792, 0.0267], ["Si", "1a", 0.8973, 0.3488, 0.5284], ["O", "1a", -0.0097, 0.9289, 0.7834], ["O", "1a", 0.1684, 0.0619, 0.2572], ["O", "1a", 0.1714, 0.3728, 0.6245], ["O", "1a", 0.2929, 0.6386, 0.7683], ["O", "1a", 0.3408, 0.7477, 0.2673], ["O", "1a", 0.3783, 0.3225, 0.1442], ["O", "1a", 0.386, 0.8776, 0.9641], ["O", "1a", 0.4768, 0.9158, 0.6549], ["O", "1a", 0.525, 0.3442, 0.8501], ["O", "1a", 0.6822, 0.5613, 0.052], ["O", "1a", 0.6556, 0.4873, 0.5808], ["O", "1a", 0.7961, 0.1724, 0.5565], ["O", "1a", 0.8507, 0.8641, 0.1561], ["O", "1a", 0.8886, 0.2467, 0.0629], ["O", "1a", 0.948, 0.8489, 0.4642], ["O", "1a", 0.9689, 0.3726, 0.3434]], "relaxed_in": "r²SCAN", "starting_structure": "a calculated one from the Alexandria database"}, "values": {"band_gap_eV": 6.62, "gap_type": "indirect, but nearly direct", "valence_top_at": "zone-boundary point k = (0.5, 0, −0.5)", "conduction_bottom_at": "Γ", "least_direct_gap_eV": 6.64, "least_direct_gap_at": "Γ", "band_gap_with_spin_orbit_eV": 6.62}, "ground_state": {"method": "r²SCAN", "program": "dft", "energy_above_hull_meV_per_atom": 70, "band_gap_eV": 5.46, "magnetic_order": "none"}, "notes_on_the_results": {"notes": ["Spin–orbit coupling doesn't change the gap in r²SCAN on this structure, and so is taken not to change HSE06's."], "on_the_method": {"known_error": "In our tests on 19 crystals other than halides to which it gave over 6 eV, HSE06 missed the measured gap, mostly an edge of absorption, by 0.65 eV on average, and was usually too narrow."}}, "run_times": {"this_property": ["HSE06 single point with band energies (25 atoms, 18 k-points, bands at 6 k-points): 23 s on 16 vCPUs (AMD EPYC).", "r²SCAN+SOC single point with band energies (25 atoms, 32 k-points, with a search for the band edges over many further k-points): 2.0 min on 16 vCPUs (AMD EPYC).", "Together these used 38 vCPU-minutes.", "Of these, the runs added for a study of the band edges with spin–orbit coupling (methods run: r²SCAN+SOC) used 32 vCPU-minutes.", "A calculation may also rest on runs that weren't added for it."]}}